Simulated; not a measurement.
{"material": "amorphous Ti₀.₉Ba₀.₁O₁.₉ on GaN", "family": "amorphous insulators on GaN and silicon carbide", "design": {"channel": "GaN", "host": "Ti", "guest": "Ba", "share": 0.1, "nitrogen": 0}, "what": "one periodic stack of amorphous Ti₀.₉Ba₀.₁O₁.₉ and GaN(0001), with two interfaces", "formula": "Ba4Ga120Ti34H18N120O81", "method": "Quenched from the melt with the learned potential PET-MAD, and partly relaxed in r²SCAN with the channel's inner planes held. The barriers use this stack's line-up, HSE06 edges for the channel, and dielectric-dependent PBE0 edges for the vibrating glass. The channel is two mirrored halves, whose backs are capped with hydrogen and face each other across a gap.", "check_against_measurements": {"summary": "Barriers for holes were compared with 18 photoemission values from three groups, mostly of simple oxides on GaN. A change of insulator within one group's values was 0.63 eV off, against 1.03 eV for predicting no change, but among the metal oxides alone it was hardly better than predicting no change. Barriers for electrons failed the same check (1.6 eV off, no better than no change), and oxynitrides, the interface's own dipole and the other properties are unchecked.", "properties": {"barrier for holes": {"bar": "missed, with an error in a change of 0.63 eV, where 0.5 was allowed and predicting no change gives 1.03", "least_change_taken_as_resolved": "0.65 eV"}}, "failed": {"barrier for electrons": "an error in a change of 1.63 eV, against a bar of 0.50 and 1.60 for predicting no change"}}, "known_limit": "Against 12 measured cases on GaN and SiC, ten of this method's conduction edges were within about 0.8 eV, as often high as low. MgO's was about 3 eV too low, and that of an oxide of Al and Ti 1.5 eV too high. So a change in the barrier for electrons between insulators was no better than predicting none.", "caveats": ["By our own rule, a cell is partly crystallised if its cations' strongest Bragg peak is over half a perfect crystal's. Glassy ones have 0.15 to 0.4 of it, and some lie between.", "The hybrid's gaps of these glasses can miss those of real films by about 2 eV either way. Silica's is 9.9 eV against a measured 8.9 (Afanas'ev and Stesmans, 2000), and MgO's barriers on GaN are 2.3 eV for holes and 0.1 for electrons, against a measured 1.2 and 2.8 (Supardan and colleagues, 2019)."], "against_photoemission": "This very pair wasn't compared. In the check's TiO₂ on GaN, the insulator's conduction edge over the channel's valence edge is 0.53 eV above one group's measured value, and the barrier for holes is 0.34 eV above one group's measured value. This design may miss by another amount.", "quench_ps": 13.8, "partly_crystallised": false, "strongest_bragg_peak_of_the_cations": 0.221, "barriers_ev": {"electrons": 0.987, "holes": 0.7}, "r2scan_gap_at_one_k_point_ev": 2.404, "largest_force_left_ev_angstrom": 0.132, "structure_from_learned_potential": {"lattice_angstrom": [[9.567, 5.524, 0.0], [-9.567, 5.524, 0.0], [0.0, 0.0, 46.617]], "sites_fractional": [["Ga", 0.9969, 0.5019, 0.601], ["Ga", 0.1625, 0.8346, 0.6023], ["Ga", 0.0011, 0.0021, 0.6005], ["Ga", 0.1636, 0.3335, 0.6022], ["Ga", 0.3313, 0.6695, 0.6009], ["Ga", 0.3324, 0.1685, 0.6026], ["Ga", 0.5002, 0.5003, 0.6008], ["Ga", 0.6675, 0.8367, 0.6019], ["Ga", 0.5012, 0.0009, 0.6026], ["Ga", 0.6655, 0.3359, 0.603], ["Ga", 0.8308, 0.6691, 0.6031], ["Ga", 0.8329, 0.1695, 0.6005], ["N", 0.1631, 0.6686, 0.588], ["N", 0.3328, 0.0004, 0.5895], ["N", 0.1691, 0.1714, 0.5877], ["N", 0.3316, 0.5008, 0.589], ["N", 0.5001, 0.8343, 0.588], ["N", 0.4988, 0.3321, 0.588], ["N", 0.6656, 0.6697, 0.5881], ["N", 0.8339, 0.0025, 0.5879], ["N", 0.665, 0.1696, 0.5881], ["N", 0.8296, 0.5026, 0.5883], ["N", 0.9965, 0.8326, 0.5876], ["N", 0.9994, 0.3363, 0.5879], ["Ga", 0.1659, 0.6671, 0.5462], ["Ga", 0.3334, 0.0, 0.5469], ["Ga", 0.1676, 0.1676, 0.5461], ["Ga", 0.3331, 0.4999, 0.5465], ["Ga", 0.5005, 0.8337, 0.5462], ["Ga", 0.5, 0.3326, 0.5463], ["Ga", 0.6672, 0.6674, 0.5463], ["Ga", 0.8334, 0.0, 0.546], ["Ga", 0.6661, 0.1673, 0.5463], ["Ga", 0.8323, 0.5004, 0.5465], ["Ga", 0.9993, 0.8326, 0.5462], ["Ga", 0.0001, 0.3338, 0.5461], ["N", 0.0, 0.5, 0.5324], ["N", 0.1667, 0.8333, 0.5324], ["N", 0.0, 0.0, 0.5324], ["N", 0.1667, 0.3333, 0.5324], ["N", 0.3333, 0.6667, 0.5324], ["N", 0.3333, 0.1667, 0.5324], ["N", 0.5, 0.5, 0.5324], ["N", 0.6667, 0.8333, 0.5324], ["N", 0.5, 0.0, 0.5324], ["N", 0.6667, 0.3333, 0.5324], ["N", 0.8333, 0.6667, 0.5324], ["N", 0.8333, 0.1667, 0.5324], ["Ga", 0.0, 0.5, 0.4905], ["Ga", 0.1667, 0.8333, 0.4905], ["Ga", 0.0, 0.0, 0.4905], ["Ga", 0.1667, 0.3333, 0.4905], ["Ga", 0.3333, 0.6667, 0.4905], ["Ga", 0.3333, 0.1667, 0.4905], ["Ga", 0.5, 0.5, 0.4905], ["Ga", 0.6667, 0.8333, 0.4905], ["Ga", 0.5, 0.0, 0.4905], ["Ga", 0.6667, 0.3333, 0.4905], ["Ga", 0.8333, 0.6667, 0.4905], ["Ga", 0.8333, 0.1667, 0.4905], ["N", 0.1667, 0.6667, 0.4767], ["N", 0.3333, 1.0, 0.4767], ["N", 0.1667, 0.1667, 0.4767], ["N", 0.3333, 0.5, 0.4767], ["N", 0.5, 0.8333, 0.4767], ["N", 0.5, 0.3333, 0.4767], ["N", 0.6667, 0.6667, 0.4767], ["N", 0.8333, 1.0, 0.4767], ["N", 0.6667, 0.1667, 0.4767], ["N", 0.8333, 0.5, 0.4767], ["N", 0.0, 0.8333, 0.4767], ["N", 1.0, 0.3333, 0.4767], ["Ga", 0.1667, 0.6667, 0.4347], ["Ga", 0.3333, 1.0, 0.4347], ["Ga", 0.1667, 0.1667, 0.4347], ["Ga", 0.3333, 0.5, 0.4347], ["Ga", 0.5, 0.8333, 0.4347], ["Ga", 0.5, 0.3333, 0.4347], ["Ga", 0.6667, 0.6667, 0.4347], ["Ga", 0.8333, 1.0, 0.4347], ["Ga", 0.6667, 0.1667, 0.4347], ["Ga", 0.8333, 0.5, 0.4347], ["Ga", 0.0, 0.8333, 0.4347], ["Ga", 1.0, 0.3333, 0.4347], ["N", 0.0, 0.5, 0.421], ["N", 0.1667, 0.8333, 0.421], ["N", 0.0, 0.0, 0.421], ["N", 0.1667, 0.3333, 0.421], ["N", 0.3333, 0.6667, 0.421], ["N", 0.3333, 0.1667, 0.421], ["N", 0.5, 0.5, 0.421], ["N", 0.6667, 0.8333, 0.421], ["N", 0.5, 0.0, 0.421], ["N", 0.6667, 0.3333, 0.421], ["N", 0.8333, 0.6667, 0.421], ["N", 0.8333, 0.1667, 0.421], ["Ga", 0.0, 0.5, 0.379], ["Ga", 0.1667, 0.8333, 0.379], ["Ga", 0.0, 0.0, 0.379], ["Ga", 0.1667, 0.3333, 0.379], ["Ga", 0.3333, 0.6667, 0.379], ["Ga", 0.3333, 0.1667, 0.379], ["Ga", 0.5, 0.5, 0.379], ["Ga", 0.6667, 0.8333, 0.379], ["Ga", 0.5, 0.0, 0.379], ["Ga", 0.6667, 0.3333, 0.379], ["Ga", 0.8333, 0.6667, 0.379], ["Ga", 0.8333, 0.1667, 0.379], ["N", 0.1667, 0.6667, 0.3653], ["N", 0.3333, 1.0, 0.3653], ["N", 0.1667, 0.1667, 0.3653], ["N", 0.3333, 0.5, 0.3653], ["N", 0.5, 0.8333, 0.3653], ["N", 0.5, 0.3333, 0.3653], ["N", 0.6667, 0.6667, 0.3653], ["N", 0.8333, 1.0, 0.3653], ["N", 0.6667, 0.1667, 0.3653], ["N", 0.8333, 0.5, 0.3653], ["N", 0.0, 0.8333, 0.3653], ["N", 1.0, 0.3333, 0.3653], ["H", 0.3333, 1.0, 0.3434], ["H", 0.1667, 0.1667, 0.3434], ["H", 0.3333, 0.5, 0.3434], ["H", 0.5, 0.8333, 0.3434], ["H", 0.6667, 0.6667, 0.3434], ["H", 0.6667, 0.1667, 0.3434], ["H", 0.8333, 0.5, 0.3434], ["H", 0.0, 0.8333, 0.3434], ["H", 1.0, 0.3333, 0.3434], ["Ga", 0.008, 0.5022, 0.9986], ["Ga", 0.162, 0.8298, 0.9989], ["Ga", 0.002, 0.0079, 0.0006], ["Ga", 0.1709, 0.3372, 0.9989], ["Ga", 0.3384, 0.6678, 0.9991], ["Ga", 0.3373, 0.165, 0.9993], ["Ga", 0.5091, 0.5028, 0.9987], ["Ga", 0.6707, 0.8385, 0.0017], ["Ga", 0.5017, 0.0003, 0.9996], ["Ga", 0.6648, 0.3323, 0.999], ["Ga", 0.8363, 0.6699, 0.0065], ["Ga", 0.8354, 0.1729, 0.0007], ["N", 0.1714, 0.6683, 0.0133], ["N", 0.3307, 0.9945, 0.013], ["N", 0.1742, 0.1716, 0.0132], ["N", 0.3411, 0.502, 0.0124], ["N", 0.5009, 0.8347, 0.0142], ["N", 0.5014, 0.3339, 0.0136], ["N", 0.6699, 0.6706, 0.0147], ["N", 0.8346, 0.0057, 0.0145], ["N", 0.6661, 0.1679, 0.0139], ["N", 0.8363, 0.5007, 0.0124], ["N", 0.0007, 0.8397, 0.0144], ["N", 0.0052, 0.3373, 0.0143], ["Ga", 0.1676, 0.6669, 0.0551], ["Ga", 0.3331, 0.9991, 0.0552], ["Ga", 0.1686, 0.1683, 0.0552], ["Ga", 0.3343, 0.5002, 0.0549], ["Ga", 0.4993, 0.8335, 0.0557], ["Ga", 0.5, 0.3332, 0.0553], ["Ga", 0.6654, 0.6668, 0.0567], ["Ga", 0.8336, 0.0011, 0.056], ["Ga", 0.6664, 0.1663, 0.0556], ["Ga", 0.8338, 0.4981, 0.0557], ["Ga", 0.0019, 0.8359, 0.0565], ["Ga", 0.0012, 0.3339, 0.0556], ["N", 0.0, 0.5, 0.0694], ["N", 0.1667, 0.8333, 0.0694], ["N", 0.0, 0.0, 0.0694], ["N", 0.1667, 0.3333, 0.0694], ["N", 0.3333, 0.6667, 0.0694], ["N", 0.3333, 0.1667, 0.0694], ["N", 0.5, 0.5, 0.0694], ["N", 0.6667, 0.8333, 0.0694], ["N", 0.5, 0.0, 0.0694], ["N", 0.6667, 0.3333, 0.0694], ["N", 0.8333, 0.6667, 0.0694], ["N", 0.8333, 0.1667, 0.0694], ["Ga", 0.0, 0.5, 0.1114], ["Ga", 0.1667, 0.8333, 0.1114], ["Ga", 0.0, 0.0, 0.1114], ["Ga", 0.1667, 0.3333, 0.1114], ["Ga", 0.3333, 0.6667, 0.1114], ["Ga", 0.3333, 0.1667, 0.1114], ["Ga", 0.5, 0.5, 0.1114], ["Ga", 0.6667, 0.8333, 0.1114], ["Ga", 0.5, 0.0, 0.1114], ["Ga", 0.6667, 0.3333, 0.1114], ["Ga", 0.8333, 0.6667, 0.1114], ["Ga", 0.8333, 0.1667, 0.1114], ["N", 0.1667, 0.6667, 0.1252], ["N", 0.3333, 1.0, 0.1252], ["N", 0.1667, 0.1667, 0.1252], ["N", 0.3333, 0.5, 0.1252], ["N", 0.5, 0.8333, 0.1252], ["N", 0.5, 0.3333, 0.1252], ["N", 0.6667, 0.6667, 0.1252], ["N", 0.8333, 1.0, 0.1252], ["N", 0.6667, 0.1667, 0.1252], ["N", 0.8333, 0.5, 0.1252], ["N", 0.0, 0.8333, 0.1252], ["N", 1.0, 0.3333, 0.1252], ["Ga", 0.1667, 0.6667, 0.1671], ["Ga", 0.3333, 1.0, 0.1671], ["Ga", 0.1667, 0.1667, 0.1671], ["Ga", 0.3333, 0.5, 0.1671], ["Ga", 0.5, 0.8333, 0.1671], ["Ga", 0.5, 0.3333, 0.1671], ["Ga", 0.6667, 0.6667, 0.1671], ["Ga", 0.8333, 1.0, 0.1671], ["Ga", 0.6667, 0.1667, 0.1671], ["Ga", 0.8333, 0.5, 0.1671], ["Ga", 0.0, 0.8333, 0.1671], ["Ga", 1.0, 0.3333, 0.1671], ["N", 0.0, 0.5, 0.1809], ["N", 0.1667, 0.8333, 0.1809], ["N", 0.0, 0.0, 0.1809], ["N", 0.1667, 0.3333, 0.1809], ["N", 0.3333, 0.6667, 0.1809], ["N", 0.3333, 0.1667, 0.1809], ["N", 0.5, 0.5, 0.1809], ["N", 0.6667, 0.8333, 0.1809], ["N", 0.5, 0.0, 0.1809], ["N", 0.6667, 0.3333, 0.1809], ["N", 0.8333, 0.6667, 0.1809], ["N", 0.8333, 0.1667, 0.1809], ["Ga", 0.0, 0.5, 0.2229], ["Ga", 0.1667, 0.8333, 0.2229], ["Ga", 0.0, 0.0, 0.2229], ["Ga", 0.1667, 0.3333, 0.2229], ["Ga", 0.3333, 0.6667, 0.2229], ["Ga", 0.3333, 0.1667, 0.2229], ["Ga", 0.5, 0.5, 0.2229], ["Ga", 0.6667, 0.8333, 0.2229], ["Ga", 0.5, 0.0, 0.2229], ["Ga", 0.6667, 0.3333, 0.2229], ["Ga", 0.8333, 0.6667, 0.2229], ["Ga", 0.8333, 0.1667, 0.2229], ["N", 0.1667, 0.6667, 0.2366], ["N", 0.3333, 1.0, 0.2366], ["N", 0.1667, 0.1667, 0.2366], ["N", 0.3333, 0.5, 0.2366], ["N", 0.5, 0.8333, 0.2366], ["N", 0.5, 0.3333, 0.2366], ["N", 0.6667, 0.6667, 0.2366], ["N", 0.8333, 1.0, 0.2366], ["N", 0.6667, 0.1667, 0.2366], ["N", 0.8333, 0.5, 0.2366], ["N", 0.0, 0.8333, 0.2366], ["N", 1.0, 0.3333, 0.2366], ["H", 0.3333, 1.0, 0.2585], ["H", 0.1667, 0.1667, 0.2585], ["H", 0.3333, 0.5, 0.2585], ["H", 0.5, 0.8333, 0.2585], ["H", 0.6667, 0.6667, 0.2585], ["H", 0.6667, 0.1667, 0.2585], ["H", 0.8333, 0.5, 0.2585], ["H", 0.0, 0.8333, 0.2585], ["H", 1.0, 0.3333, 0.2585], ["Ti", 0.6118, 0.4088, 0.7284], ["O", 0.3464, 0.7875, 0.8668], ["Ti", 0.6647, 0.9817, 0.7954], ["Ti", 0.4502, 0.8375, 0.7382], ["O", 0.1383, 0.3294, 0.6418], ["O", 0.7618, 0.7775, 0.693], ["Ti", 0.4241, 0.5246, 0.7049], ["Ti", 0.2104, 0.0676, 0.841], ["Ti", 0.8545, 0.7436, 0.7598], ["O", 0.7423, 0.5804, 0.7402], ["O", 0.2423, 0.9583, 0.8621], ["O", 0.3397, 0.3372, 0.7883], ["O", 0.5302, 0.9915, 0.6413], ["O", 0.5283, 0.8765, 0.8206], ["O", 0.0774, 0.1182, 0.6898], ["O", 0.1628, 0.3552, 0.9593], ["Ti", 0.3758, 0.508, 0.7681], ["O", 0.5581, 0.8117, 0.9065], ["O", 0.4847, 0.0415, 0.7353], ["O", 0.372, 0.1427, 0.9614], ["O", 0.1384, 0.8411, 0.6418], ["O", 0.8239, 0.6804, 0.6431], ["O", 0.1456, 0.6866, 0.686], ["O", 0.0708, 0.7869, 0.9027], ["O", 0.4305, 0.6477, 0.7348], ["O", 0.5739, 0.3122, 0.7671], ["O", 0.2908, 0.0219, 0.6924], ["O", 0.7458, 0.3291, 0.7289], ["Ti", 0.6554, 0.7492, 0.8819], ["O", 0.6684, 0.1546, 0.6849], ["O", 0.0163, 0.8533, 0.687], ["Ti", 0.911, 0.9475, 0.7036], ["O", 0.9029, 0.2162, 0.8613], ["Ti", 0.0057, 0.697, 0.6685], ["O", 0.8617, 0.5238, 0.686], ["Ti", 0.9927, 0.1765, 0.9402], ["Ti", 0.5192, 0.8287, 0.9435], ["O", 0.5285, 0.4958, 0.6396], ["Ti", 0.6855, 0.0187, 0.6596], ["O", 0.9996, 0.0536, 0.9634], ["Ti", 0.0324, 0.6691, 0.9331], ["O", 0.0709, 0.9483, 0.8119], ["O", 0.0313, 0.0432, 0.8548], ["Ba", 0.0378, 0.3283, 0.8122], ["O", 0.2922, 0.4621, 0.9065], ["Ba", 0.6081, 0.0577, 0.8673], ["O", 0.294, 0.2482, 0.8618], ["O", 0.2026, 0.4579, 0.7664], ["O", 0.4374, 0.8643, 0.6957], ["Ba", 0.0579, 0.5545, 0.7394], ["O", 0.0231, 0.513, 0.9593], ["O", 0.236, 0.5022, 0.6945], ["Ti", 0.9013, 0.9068, 0.8284], ["Ba", 0.2286, 0.9831, 0.7624], ["Ti", 0.3893, 0.701, 0.8373], ["O", 0.6822, 0.2234, 0.9133], ["Ti", 0.3181, 0.6889, 0.6763], ["O", 0.776, 0.7339, 0.8486], ["Ti", 0.1784, 0.4941, 0.9312], ["O", 0.8334, 0.5188, 0.9279], ["O", 0.3609, 0.1274, 0.8139], ["O", 0.9252, 0.9201, 0.7406], ["O", 0.0021, 0.3636, 0.9174], ["O", 0.3251, 0.3456, 0.6829], ["Ti", 0.8285, 0.3779, 0.6645], ["Ti", 0.9341, 0.1023, 0.8805], ["Ti", 0.4755, 0.3389, 0.6649], ["O", 0.8318, 0.1814, 0.7526], ["O", 0.6673, 0.3399, 0.6435], ["Ti", 0.1556, 0.0092, 0.6642], ["O", 0.6692, 0.1477, 0.8004], ["O", 0.6053, 0.9007, 0.7611], ["O", 0.3095, 0.6827, 0.6395], ["O", 0.8509, 0.0746, 0.9163], ["O", 0.2317, 0.5732, 0.826], ["Ti", 0.4661, 0.0616, 0.6986], ["O", 0.5819, 0.5208, 0.9621], ["O", 0.77, 0.9333, 0.8691], ["O", 0.6587, 0.8362, 0.9627], ["O", 0.8559, 0.2174, 0.962], ["O", 0.3969, 0.998, 0.9101], ["O", 0.7936, 0.027, 0.6975], ["O", 0.6846, 0.8489, 0.6424], ["O", 0.1924, 0.6645, 0.9176], ["Ti", 0.4702, 0.303, 0.7998], ["O", 0.4845, 0.6227, 0.7991], ["Ti", 0.6366, 0.4791, 0.9297], ["O", 0.5163, 0.9944, 0.959], ["Ti", 0.2525, 0.8445, 0.8911], ["O", 0.5921, 0.4515, 0.8223], ["O", 0.008, 0.743, 0.7626], ["Ti", 0.3002, 0.3029, 0.8981], ["O", 0.2948, 0.7882, 0.7551], ["O", 0.3606, 0.6723, 0.9592], ["O", 0.8855, 0.417, 0.784], ["O", 0.4728, 0.3176, 0.9152], ["O", 0.0867, 0.788, 0.9626], ["Ti", 0.6676, 0.6794, 0.6631], ["Ti", 0.7405, 0.2787, 0.7696], ["O", 0.8199, 0.1647, 0.6403], ["Ti", 0.1342, 0.3112, 0.6785], ["O", 0.3407, 0.1758, 0.6432], ["Ti", 0.8299, 0.3364, 0.9352], ["O", 0.6669, 0.6235, 0.9061], ["O", 0.5176, 0.6481, 0.8548], ["O", 0.5878, 0.5107, 0.6909], ["O", 0.0432, 0.0213, 0.6383], ["O", 0.5199, 0.2659, 0.6972], ["O", 0.835, 0.0056, 0.8093], ["O", 0.7791, 0.7424, 0.7957], ["O", 0.9556, 0.3178, 0.6925], ["O", 0.1155, 0.1837, 0.9077], ["Ti", 0.4952, 0.1426, 0.937], ["O", 0.967, 0.4991, 0.6405], ["Ti", 0.806, 0.1939, 0.7149], ["Ti", 0.6289, 0.628, 0.8217], ["O", 0.4497, 0.4295, 0.7377], ["O", 0.6587, 0.3118, 0.9596], ["O", 0.4862, 0.664, 0.6773]]}, "structure_after_r2scan": {"lattice_angstrom": [[9.567, 5.524, 0.0], [-9.567, 5.524, 0.0], [0.0, 0.0, 46.617]], "sites_fractional": [["Ga", 0.9961, 0.4998, 0.6011], ["Ga", 0.1613, 0.8315, 0.6023], ["Ga", 0.0012, 0.0004, 0.6007], ["Ga", 0.163, 0.3312, 0.6023], ["Ga", 0.3306, 0.6671, 0.601], ["Ga", 0.3317, 0.1657, 0.6025], ["Ga", 0.4992, 0.497, 0.6009], ["Ga", 0.6664, 0.8334, 0.6022], ["Ga", 0.5004, 0.9983, 0.6027], ["Ga", 0.6647, 0.333, 0.6028], ["Ga", 0.8297, 0.6667, 0.6032], ["Ga", 0.832, 0.1668, 0.6007], ["N", 0.1625, 0.6662, 0.588], ["N", 0.3318, 0.9975, 0.5895], ["N", 0.1687, 0.1695, 0.5877], ["N", 0.3311, 0.4986, 0.5891], ["N", 0.4995, 0.8319, 0.588], ["N", 0.4984, 0.3296, 0.588], ["N", 0.6645, 0.6669, 0.5882], ["N", 0.8333, 0.0002, 0.5881], ["N", 0.6644, 0.167, 0.5881], ["N", 0.829, 0.5002, 0.5883], ["N", 0.9958, 0.8305, 0.5877], ["N", 0.9986, 0.3342, 0.5881], ["Ga", 0.1658, 0.6669, 0.5462], ["Ga", 0.3333, 0.9997, 0.5469], ["Ga", 0.1675, 0.1675, 0.5462], ["Ga", 0.333, 0.4996, 0.5466], ["Ga", 0.5004, 0.8335, 0.5463], ["Ga", 0.5, 0.3324, 0.5463], ["Ga", 0.6671, 0.6672, 0.5464], ["Ga", 0.8333, 0.9998, 0.5462], ["Ga", 0.666, 0.167, 0.5464], ["Ga", 0.8322, 0.5002, 0.5465], ["Ga", 0.9991, 0.8323, 0.5463], ["Ga", 0.0, 0.3336, 0.5462], ["N", 0.0, 0.5, 0.5324], ["N", 0.1667, 0.8333, 0.5324], ["N", 0.0, 0.0, 0.5324], ["N", 0.1667, 0.3333, 0.5324], ["N", 0.3333, 0.6667, 0.5324], ["N", 0.3333, 0.1667, 0.5324], ["N", 0.5, 0.5, 0.5324], ["N", 0.6667, 0.8333, 0.5324], ["N", 0.5, 0.0, 0.5324], ["N", 0.6667, 0.3333, 0.5324], ["N", 0.8333, 0.6667, 0.5324], ["N", 0.8333, 0.1667, 0.5324], ["Ga", 0.0, 0.5, 0.4905], ["Ga", 0.1667, 0.8333, 0.4905], ["Ga", 0.0, 0.0, 0.4905], ["Ga", 0.1667, 0.3333, 0.4905], ["Ga", 0.3333, 0.6667, 0.4905], ["Ga", 0.3333, 0.1667, 0.4905], ["Ga", 0.5, 0.5, 0.4905], ["Ga", 0.6667, 0.8333, 0.4905], ["Ga", 0.5, 0.0, 0.4905], ["Ga", 0.6667, 0.3333, 0.4905], ["Ga", 0.8333, 0.6667, 0.4905], ["Ga", 0.8333, 0.1667, 0.4905], ["N", 0.1667, 0.6667, 0.4767], ["N", 0.3333, 1.0, 0.4767], ["N", 0.1667, 0.1667, 0.4767], ["N", 0.3333, 0.5, 0.4767], ["N", 0.5, 0.8333, 0.4767], ["N", 0.5, 0.3333, 0.4767], ["N", 0.6667, 0.6667, 0.4767], ["N", 0.8333, 1.0, 0.4767], ["N", 0.6667, 0.1667, 0.4767], ["N", 0.8333, 0.5, 0.4767], ["N", 0.0, 0.8333, 0.4767], ["N", 1.0, 0.3333, 0.4767], ["Ga", 0.1667, 0.6667, 0.4347], ["Ga", 0.3333, 1.0, 0.4347], ["Ga", 0.1667, 0.1667, 0.4347], ["Ga", 0.3333, 0.5, 0.4347], ["Ga", 0.5, 0.8333, 0.4347], ["Ga", 0.5, 0.3333, 0.4347], ["Ga", 0.6667, 0.6667, 0.4347], ["Ga", 0.8333, 1.0, 0.4347], ["Ga", 0.6667, 0.1667, 0.4347], ["Ga", 0.8333, 0.5, 0.4347], ["Ga", 0.0, 0.8333, 0.4347], ["Ga", 1.0, 0.3333, 0.4347], ["N", 0.0, 0.5, 0.421], ["N", 0.1667, 0.8333, 0.421], ["N", 0.0, 0.0, 0.421], ["N", 0.1667, 0.3333, 0.421], ["N", 0.3333, 0.6667, 0.421], ["N", 0.3333, 0.1667, 0.421], ["N", 0.5, 0.5, 0.421], ["N", 0.6667, 0.8333, 0.421], ["N", 0.5, 0.0, 0.421], ["N", 0.6667, 0.3333, 0.421], ["N", 0.8333, 0.6667, 0.421], ["N", 0.8333, 0.1667, 0.421], ["Ga", 0.0, 0.5, 0.379], ["Ga", 0.1667, 0.8333, 0.379], ["Ga", 0.0, 0.0, 0.379], ["Ga", 0.1667, 0.3333, 0.379], ["Ga", 0.3333, 0.6667, 0.379], ["Ga", 0.3333, 0.1667, 0.379], ["Ga", 0.5, 0.5, 0.379], ["Ga", 0.6667, 0.8333, 0.379], ["Ga", 0.5, 0.0, 0.379], ["Ga", 0.6667, 0.3333, 0.379], ["Ga", 0.8333, 0.6667, 0.379], ["Ga", 0.8333, 0.1667, 0.379], ["N", 0.1667, 0.6667, 0.3653], ["N", 0.3333, 1.0, 0.3653], ["N", 0.1667, 0.1667, 0.3653], ["N", 0.3333, 0.5, 0.3653], ["N", 0.5, 0.8333, 0.3653], ["N", 0.5, 0.3333, 0.3653], ["N", 0.6667, 0.6667, 0.3653], ["N", 0.8333, 1.0, 0.3653], ["N", 0.6667, 0.1667, 0.3653], ["N", 0.8333, 0.5, 0.3653], ["N", 0.0, 0.8333, 0.3653], ["N", 1.0, 0.3333, 0.3653], ["H", 0.3333, 1.0, 0.3434], ["H", 0.1667, 0.1667, 0.3434], ["H", 0.3333, 0.5, 0.3434], ["H", 0.5, 0.8333, 0.3434], ["H", 0.6667, 0.6667, 0.3434], ["H", 0.6667, 0.1667, 0.3434], ["H", 0.8333, 0.5, 0.3434], ["H", 0.0, 0.8333, 0.3434], ["H", 1.0, 0.3333, 0.3434], ["Ga", 0.0011, 0.4975, 0.9987], ["Ga", 0.1505, 0.8245, 0.0007], ["Ga", 0.0017, 0.0086, 0.001], ["Ga", 0.1698, 0.3371, 0.9984], ["Ga", 0.3355, 0.6655, 0.9991], ["Ga", 0.3365, 0.1643, 0.9989], ["Ga", 0.512, 0.5028, 0.9985], ["Ga", 0.67, 0.8343, 0.001], ["Ga", 0.4996, 0.9963, 0.0013], ["Ga", 0.6646, 0.3306, 0.9997], ["Ga", 0.8506, 0.6753, 0.0004], ["Ga", 0.8333, 0.1703, 0.0008], ["N", 0.1673, 0.6655, 0.0128], ["N", 0.3271, 0.9913, 0.0126], ["N", 0.1745, 0.1731, 0.0129], ["N", 0.3414, 0.5014, 0.012], ["N", 0.4998, 0.8306, 0.0143], ["N", 0.5005, 0.3321, 0.0135], ["N", 0.6776, 0.67, 0.0131], ["N", 0.8323, 0.0035, 0.0142], ["N", 0.6644, 0.1649, 0.0144], ["N", 0.8343, 0.4995, 0.0126], ["N", 0.0014, 0.8454, 0.0163], ["N", 0.0039, 0.3352, 0.0142], ["Ga", 0.167, 0.6663, 0.0552], ["Ga", 0.3321, 0.9988, 0.0552], ["Ga", 0.1684, 0.1683, 0.055], ["Ga", 0.3345, 0.4997, 0.0547], ["Ga", 0.4997, 0.8328, 0.0558], ["Ga", 0.4999, 0.3332, 0.0553], ["Ga", 0.6683, 0.667, 0.0553], ["Ga", 0.8331, 0.0006, 0.0558], ["Ga", 0.6667, 0.1666, 0.0559], ["Ga", 0.8334, 0.4996, 0.0551], ["Ga", 1.0, 0.8351, 0.057], ["Ga", 0.001, 0.3339, 0.0555], ["N", 0.0, 0.5, 0.0694], ["N", 0.1667, 0.8333, 0.0694], ["N", 0.0, 0.0, 0.0694], ["N", 0.1667, 0.3333, 0.0694], ["N", 0.3333, 0.6667, 0.0694], ["N", 0.3333, 0.1667, 0.0694], ["N", 0.5, 0.5, 0.0694], ["N", 0.6667, 0.8333, 0.0694], ["N", 0.5, 0.0, 0.0694], ["N", 0.6667, 0.3333, 0.0694], ["N", 0.8333, 0.6667, 0.0694], ["N", 0.8333, 0.1667, 0.0694], ["Ga", 0.0, 0.5, 0.1114], ["Ga", 0.1667, 0.8333, 0.1114], ["Ga", 0.0, 0.0, 0.1114], ["Ga", 0.1667, 0.3333, 0.1114], ["Ga", 0.3333, 0.6667, 0.1114], ["Ga", 0.3333, 0.1667, 0.1114], ["Ga", 0.5, 0.5, 0.1114], ["Ga", 0.6667, 0.8333, 0.1114], ["Ga", 0.5, 0.0, 0.1114], ["Ga", 0.6667, 0.3333, 0.1114], ["Ga", 0.8333, 0.6667, 0.1114], ["Ga", 0.8333, 0.1667, 0.1114], ["N", 0.1667, 0.6667, 0.1252], ["N", 0.3333, 1.0, 0.1252], ["N", 0.1667, 0.1667, 0.1252], ["N", 0.3333, 0.5, 0.1252], ["N", 0.5, 0.8333, 0.1252], ["N", 0.5, 0.3333, 0.1252], ["N", 0.6667, 0.6667, 0.1252], ["N", 0.8333, 1.0, 0.1252], ["N", 0.6667, 0.1667, 0.1252], ["N", 0.8333, 0.5, 0.1252], ["N", 0.0, 0.8333, 0.1252], ["N", 1.0, 0.3333, 0.1252], ["Ga", 0.1667, 0.6667, 0.1671], ["Ga", 0.3333, 1.0, 0.1671], ["Ga", 0.1667, 0.1667, 0.1671], ["Ga", 0.3333, 0.5, 0.1671], ["Ga", 0.5, 0.8333, 0.1671], ["Ga", 0.5, 0.3333, 0.1671], ["Ga", 0.6667, 0.6667, 0.1671], ["Ga", 0.8333, 1.0, 0.1671], ["Ga", 0.6667, 0.1667, 0.1671], ["Ga", 0.8333, 0.5, 0.1671], ["Ga", 0.0, 0.8333, 0.1671], ["Ga", 1.0, 0.3333, 0.1671], ["N", 0.0, 0.5, 0.1809], ["N", 0.1667, 0.8333, 0.1809], ["N", 0.0, 0.0, 0.1809], ["N", 0.1667, 0.3333, 0.1809], ["N", 0.3333, 0.6667, 0.1809], ["N", 0.3333, 0.1667, 0.1809], ["N", 0.5, 0.5, 0.1809], ["N", 0.6667, 0.8333, 0.1809], ["N", 0.5, 0.0, 0.1809], ["N", 0.6667, 0.3333, 0.1809], ["N", 0.8333, 0.6667, 0.1809], ["N", 0.8333, 0.1667, 0.1809], ["Ga", 0.0, 0.5, 0.2229], ["Ga", 0.1667, 0.8333, 0.2229], ["Ga", 0.0, 0.0, 0.2229], ["Ga", 0.1667, 0.3333, 0.2229], ["Ga", 0.3333, 0.6667, 0.2229], ["Ga", 0.3333, 0.1667, 0.2229], ["Ga", 0.5, 0.5, 0.2229], ["Ga", 0.6667, 0.8333, 0.2229], ["Ga", 0.5, 0.0, 0.2229], ["Ga", 0.6667, 0.3333, 0.2229], ["Ga", 0.8333, 0.6667, 0.2229], ["Ga", 0.8333, 0.1667, 0.2229], ["N", 0.1667, 0.6667, 0.2366], ["N", 0.3333, 1.0, 0.2366], ["N", 0.1667, 0.1667, 0.2366], ["N", 0.3333, 0.5, 0.2366], ["N", 0.5, 0.8333, 0.2366], ["N", 0.5, 0.3333, 0.2366], ["N", 0.6667, 0.6667, 0.2366], ["N", 0.8333, 1.0, 0.2366], ["N", 0.6667, 0.1667, 0.2366], ["N", 0.8333, 0.5, 0.2366], ["N", 0.0, 0.8333, 0.2366], ["N", 1.0, 0.3333, 0.2366], ["H", 0.3333, 1.0, 0.2585], ["H", 0.1667, 0.1667, 0.2585], ["H", 0.3333, 0.5, 0.2585], ["H", 0.5, 0.8333, 0.2585], ["H", 0.6667, 0.6667, 0.2585], ["H", 0.6667, 0.1667, 0.2585], ["H", 0.8333, 0.5, 0.2585], ["H", 0.0, 0.8333, 0.2585], ["H", 1.0, 0.3333, 0.2585], ["Ti", 0.6084, 0.3926, 0.7287], ["O", 0.3136, 0.7728, 0.8685], ["Ti", 0.6481, 0.96, 0.7969], ["Ti", 0.4453, 0.8223, 0.7377], ["O", 0.1359, 0.3205, 0.6418], ["O", 0.7573, 0.7659, 0.6936], ["Ti", 0.4201, 0.5101, 0.7046], ["Ti", 0.1996, 0.0636, 0.8418], ["Ti", 0.8535, 0.7292, 0.7591], ["O", 0.7383, 0.5644, 0.7406], ["O", 0.2263, 0.9586, 0.866], ["O", 0.3348, 0.3213, 0.7885], ["O", 0.5293, 0.9865, 0.6414], ["O", 0.5076, 0.859, 0.8221], ["O", 0.072, 0.1074, 0.6902], ["O", 0.153, 0.3499, 0.9588], ["Ti", 0.3733, 0.4911, 0.7673], ["O", 0.5319, 0.7907, 0.9063], ["O", 0.4799, 0.0277, 0.7349], ["O", 0.3698, 0.1415, 0.9609], ["O", 0.1361, 0.8305, 0.6419], ["O", 0.8183, 0.6713, 0.6431], ["O", 0.1432, 0.6758, 0.6866], ["O", 0.0529, 0.7916, 0.9089], ["O", 0.4278, 0.635, 0.7343], ["O", 0.5682, 0.2964, 0.7678], ["O", 0.287, 0.0097, 0.6921], ["O", 0.7397, 0.3151, 0.7294], ["Ti", 0.6403, 0.746, 0.881], ["O", 0.6646, 0.1423, 0.6853], ["O", 0.0123, 0.8417, 0.6866], ["Ti", 0.908, 0.9353, 0.7035], ["O", 0.8901, 0.2065, 0.8605], ["Ti", 0.0044, 0.6824, 0.6686], ["O", 0.8588, 0.5112, 0.6862], ["Ti", 0.9875, 0.1637, 0.9396], ["Ti", 0.5062, 0.8161, 0.9432], ["O", 0.5245, 0.4864, 0.6396], ["Ti", 0.6842, 0.0104, 0.6593], ["O", 0.9985, 0.0437, 0.9631], ["Ti", 0.9958, 0.6487, 0.9341], ["O", 0.0769, 0.9502, 0.8108], ["O", 0.0079, 0.0207, 0.8545], ["Ba", 0.0381, 0.3137, 0.8121], ["O", 0.2689, 0.4615, 0.9042], ["Ba", 0.5826, 0.061, 0.8646], ["O", 0.2686, 0.247, 0.8587], ["O", 0.1997, 0.4434, 0.7661], ["O", 0.4341, 0.8512, 0.6955], ["Ba", 0.0529, 0.5371, 0.7391], ["O", 0.003, 0.4965, 0.9592], ["O", 0.2319, 0.4893, 0.6946], ["Ti", 0.8978, 0.8921, 0.825], ["Ba", 0.229, 0.9706, 0.7622], ["Ti", 0.372, 0.6927, 0.8413], ["O", 0.6622, 0.2027, 0.9138], ["Ti", 0.3159, 0.6753, 0.6764], ["O", 0.7671, 0.7378, 0.8486], ["Ti", 0.1571, 0.4842, 0.9311], ["O", 0.8132, 0.4989, 0.9252], ["O", 0.3646, 0.122, 0.8176], ["O", 0.9221, 0.9068, 0.7406], ["O", 0.985, 0.3503, 0.9169], ["O", 0.3224, 0.3333, 0.6827], ["Ti", 0.827, 0.3677, 0.6641], ["Ti", 0.9101, 0.0844, 0.8793], ["Ti", 0.4741, 0.328, 0.6645], ["O", 0.8319, 0.1721, 0.7523], ["O", 0.6659, 0.332, 0.6434], ["Ti", 0.1514, 0.9939, 0.664], ["O", 0.6598, 0.1288, 0.8005], ["O", 0.5972, 0.8894, 0.7619], ["O", 0.3057, 0.6732, 0.6395], ["O", 0.8424, 0.0608, 0.9167], ["O", 0.2309, 0.562, 0.8252], ["Ti", 0.4627, 0.0487, 0.6982], ["O", 0.5745, 0.5109, 0.9612], ["O", 0.7344, 0.9306, 0.8697], ["O", 0.6462, 0.8229, 0.962], ["O", 0.848, 0.2025, 0.9618], ["O", 0.3826, 0.9784, 0.9126], ["O", 0.7891, 0.0151, 0.6972], ["O", 0.6815, 0.8418, 0.6425], ["O", 0.1614, 0.6532, 0.9187], ["Ti", 0.4679, 0.2922, 0.8008], ["O", 0.4989, 0.612, 0.7954], ["Ti", 0.6203, 0.4771, 0.927], ["O", 0.5097, 0.9846, 0.9608], ["Ti", 0.2297, 0.8362, 0.8943], ["O", 0.5906, 0.4406, 0.8237], ["O", 0.008, 0.7305, 0.7615], ["Ti", 0.2831, 0.3067, 0.8955], ["O", 0.2891, 0.7719, 0.7541], ["O", 0.3452, 0.6669, 0.959], ["O", 0.8798, 0.4001, 0.7846], ["O", 0.4559, 0.3333, 0.9113], ["O", 0.9999, 0.7322, 0.9694], ["Ti", 0.6642, 0.6672, 0.6635], ["Ti", 0.7367, 0.2624, 0.7698], ["O", 0.8179, 0.1611, 0.6405], ["Ti", 0.1317, 0.2989, 0.6785], ["O", 0.342, 0.1683, 0.6428], ["Ti", 0.8144, 0.3172, 0.9356], ["O", 0.665, 0.6294, 0.9058], ["O", 0.5052, 0.636, 0.8539], ["O", 0.5856, 0.4992, 0.691], ["O", 0.0431, 0.014, 0.6384], ["O", 0.5159, 0.2535, 0.6972], ["O", 0.823, 0.9873, 0.8083], ["O", 0.788, 0.7269, 0.7962], ["O", 0.9523, 0.3069, 0.6923], ["O", 0.1058, 0.1775, 0.9069], ["Ti", 0.4926, 0.122, 0.9394], ["O", 0.9666, 0.4965, 0.6407], ["Ti", 0.8035, 0.1808, 0.7146], ["Ti", 0.6247, 0.6166, 0.8213], ["O", 0.4439, 0.4137, 0.7373], ["O", 0.6545, 0.2949, 0.9607], ["O", 0.4821, 0.6512, 0.6771]]}, "definitions": "The barrier for holes is the channel's valence edge less the insulator's, and that for electrons is the insulator's conduction edge less the channel's. By our own rule, the glass's valence edge passes over one filled level for every 20 anions, which in oxides usually puts it 0.2 to 0.7 eV under the highest, and with nitrogen can put it further. Its conduction edge passes over up to as many empty levels that are spread over fewer than ten atoms.", "run_times": ["r²SCAN and HSE06 on the channel's crystal (4 atoms): 11 s on 16 vCPUs (Intel Xeon).", "melt, quench and vibrations of the glass with PET-MAD, 6 runs (104 atoms): 727 to 1,885 s each on 4 vCPUs (AMD EPYC, Intel Xeon).", "r²SCAN relaxation of the glass in the DFT code, 6 runs (104 atoms): 134 to 564 s each on 16 vCPUs (AMD EPYC, Intel Xeon).", "levels of the glass in the DFT code, once with HSE06 and twice with dielectric-dependent PBE0, 6 runs (104 atoms): 383 to 716 s each on 16 vCPUs (AMD EPYC, Intel Xeon).", "melt and quench of the insulator on the channel with PET-MAD, 10 runs (287 atoms): 811 to 1,988 s each on 16 vCPUs (AMD EPYC, Intel Xeon).", "r²SCAN relaxation of the stack in the DFT code, 10 runs (377 atoms): 428 to 2,160 s each on 16 vCPUs (AMD EPYC, Intel Xeon)."]}